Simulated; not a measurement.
{"film": "amorphous In₂O₃", "defect": "none", "method": "Plane-wave PAW DFT in VASP 6.6.1, with the potentials In_d, Ga_d_GW, Zn, O and H, at 450 eV, in a periodic amorphous cell of about 72 metal atoms, made self-consistent at the one k-point (¼, ¼, ¼). Each run begins with a rough one in PBEsol, which in a charged cell gives a BRMIX warning, as it starts from neutral atoms. Every run is a single point at a structure that r²SCAN relaxed in our DFT code, in a cell that a learned potential had quenched. The O K edge is the absorption of X-rays by one O's 1s electron, in the dipole approximation, as the mean of three polarisations. The cell is made self-consistent, without spin, with a whole 1s electron or half of one taken from that O and from the cell, in the meta-GGA r²SCAN or LAK. With that density held, the empty levels are found at four special k-points. A line's energy is its level, plus the cost in total energy of the whole hole in the same functional, plus one constant for each method, which puts crystalline ZnO's highest peak at 537.6 eV, the median of seven published spectra, which span 1.1 eV. Lines are Gaussians, 1 eV wide at half height, and there are no vibrations or excitations of a second electron. Everything is for 528 to 548 eV. The edge is where the cross-section first reaches 0.25 Mb, the mean energy is weighted by it, and a peak is a maximum that stands out by 3% of the highest. An initial-state shift is the depth of r²SCAN's 1s level with no hole, less the mean in the perfect cell. The O were drawn at random. In, Ga and Zn count as bonded to O within 2.65, 2.35 and 2.5 Å, and to H within 2.45, 2.2 and 2.25, and H to O within 1.3.", "film's_making": "The film is modelled by 7 cubic, periodic and stoichiometric cells of 180 atoms, with no surface and no hydrogen of their own. A learned potential cooled each from a melt, at 30 K/ps from 1,900 to 700 K, at no pressure. Most compositions were cooled more slowly, but those like this one then tend to crystallise. 5 more of this film's cells were dropped for beginning to crystallise. r²SCAN relaxed the cells to zero pressure, though a cube keeps a shear stress of about 1 GPa, and aged them: it put a vacancy (neutral, and +2) or a proton at each O, or a hydride beside each metal atom, relaxed, undid that and relaxed again, and kept any form that was over 0.04 eV lower with no O–O or metal–metal bond. A wider search can still find lower ones. A sputtered or ALD film isn't made so, and its structure may differ.", "known_errors": "At three sites in r²SCAN with a whole hole, a 3×3×3 mesh in place of the four k-points changed the cross-section by 1% on average, and moved the edge and peaks by at most 0.1 eV, though a faint peak can come or go. No larger cell was tried, and no second code has repeated a spectrum.", "lab_check": "Six measured peaks of crystalline β-Ga₂O₃, In₂O₃ and Mg(OH)₂ were compared with our nearest ones. On the scale that we had fixed beforehand, from the highest peaks of ZnO and MgO, r²SCAN's with a whole hole were 1.0 eV off on average, or 30% of the peaks' spacing, which misses our bar of 15%. That matched different peaks of MgO, so after seeing the spectra we set the scale here on ZnO alone. On it the miss is 0.5 eV (15%) with a whole hole in either functional, which is no fresh test. Half a hole does as well on the oxides, but gives no separate first peak in the hydroxide. The heights weren't checked, and we found no measured spectrum of a film like these or of a defect.", "series": "O K edges: perfect cells of amorphous In₂O₃", "cell": {"name": "cell 4", "atoms": "In72 O108", "side_Å": 13.44, "film's_density_g/cm³": 6.77}, "atoms": [{"O": "atom 87", "neighbours_(and_how_many_O_each_metal_has)": "In at 2.11 Å (5 O), In at 2.13 Å (6 O), In at 2.16 Å (6 O), In at 2.44 Å (5 O)", "initial-state_shift_in_r²SCAN_eV": 0.1, "cross-section_in_Mb_at_every_0.5_eV_from_528_eV": {"r²SCAN, whole hole": "0.00 0.00 0.00 0.00 0.01 0.03 0.10 0.22 0.41 0.73 1.15 1.36 1.08 0.65 0.50 0.51 0.48 0.43 0.46 0.54 0.61 0.64 0.66 0.68 0.70 0.69 0.61 0.51 0.44 0.40 0.36 0.32 0.28 0.26 0.28 0.32 0.35 0.37 0.40 0.40 0.38"}, "peaks_in_eV_(and_Mb)": {"r²SCAN, whole hole": "533.4 (1.36), 540.2 (0.71)", "r²SCAN, half a hole": "533.5 (1.47), 540.1 (0.90)", "LAK, whole hole": "533.4 (1.32), 540.3 (0.66)"}, "edge_eV": {"r²SCAN, whole hole": 531.6, "r²SCAN, half a hole": 531.48, "LAK, whole hole": 531.56}, "mean_energy_eV": {"r²SCAN, whole hole": 538.36, "r²SCAN, half a hole": 538.45, "LAK, whole hole": 538.36}}, {"O": "atom 151", "neighbours_(and_how_many_O_each_metal_has)": "In at 2.06 Å (6 O), In at 2.07 Å (5 O), In at 2.23 Å (6 O)", "initial-state_shift_in_r²SCAN_eV": -0.26, "cross-section_in_Mb_at_every_0.5_eV_from_528_eV": {"r²SCAN, whole hole": "0.00 0.00 0.00 0.01 0.03 0.09 0.21 0.39 0.59 0.77 0.92 1.01 0.93 0.69 0.59 0.60 0.59 0.57 0.62 0.73 0.70 0.62 0.55 0.51 0.51 0.49 0.42 0.34 0.31 0.30 0.28 0.28 0.27 0.24 0.26 0.32 0.37 0.40 0.43 0.46 0.47"}, "peaks_in_eV_(and_Mb)": {"r²SCAN, whole hole": "533.5 (1.01), 537.6 (0.74)", "r²SCAN, half a hole": "533.8 (1.21), 537.5 (0.88)", "LAK, whole hole": "533.7 (0.98), 537.6 (0.69)"}, "edge_eV": {"r²SCAN, whole hole": 531.12, "r²SCAN, half a hole": 531.03, "LAK, whole hole": 531.05}, "mean_energy_eV": {"r²SCAN, whole hole": 538.13, "r²SCAN, half a hole": 538.21, "LAK, whole hole": 538.1}}, {"O": "atom 101", "neighbours_(and_how_many_O_each_metal_has)": "In at 2.06 Å (5 O), In at 2.07 Å (6 O), In at 2.12 Å (6 O)", "initial-state_shift_in_r²SCAN_eV": -0.53, "cross-section_in_Mb_at_every_0.5_eV_from_528_eV": {"r²SCAN, whole hole": "0.00 0.00 0.00 0.00 0.02 0.06 0.15 0.30 0.49 0.71 0.86 0.92 0.79 0.58 0.48 0.51 0.56 0.66 0.79 0.85 0.89 0.85 0.74 0.61 0.56 0.52 0.45 0.40 0.36 0.33 0.31 0.29 0.26 0.27 0.29 0.29 0.27 0.26 0.27 0.32 0.34"}, "peaks_in_eV_(and_Mb)": {"r²SCAN, whole hole": "533.4 (0.92), 538.1 (0.89), 545.1 (0.29)", "r²SCAN, half a hole": "533.5 (1.01), 538.1 (1.05)", "LAK, whole hole": "533.5 (0.91), 538.1 (0.86)"}, "edge_eV": {"r²SCAN, whole hole": 531.36, "r²SCAN, half a hole": 531.22, "LAK, whole hole": 531.33}, "mean_energy_eV": {"r²SCAN, whole hole": 538.14, "r²SCAN, half a hole": 538.31, "LAK, whole hole": 538.11}}, {"O": "atom 105", "neighbours_(and_how_many_O_each_metal_has)": "In at 2.12 Å (5 O), In at 2.15 Å (6 O), In at 2.19 Å (5 O), In at 2.20 Å (5 O)", "initial-state_shift_in_r²SCAN_eV": 0.51, "cross-section_in_Mb_at_every_0.5_eV_from_528_eV": {"r²SCAN, whole hole": "0.00 0.00 0.00 0.00 0.00 0.01 0.03 0.12 0.32 0.63 0.99 1.25 1.14 0.78 0.58 0.58 0.62 0.58 0.56 0.62 0.65 0.67 0.68 0.65 0.56 0.51 0.51 0.48 0.43 0.39 0.38 0.38 0.39 0.39 0.39 0.38 0.36 0.37 0.38 0.38 0.38"}, "peaks_in_eV_(and_Mb)": {"r²SCAN, whole hole": "533.6 (1.26), 536.0 (0.62), 539.0 (0.68)", "r²SCAN, half a hole": "533.7 (1.33), 535.7 (0.78), 538.9 (0.84)", "LAK, whole hole": "533.6 (1.22), 539.0 (0.65)"}, "edge_eV": {"r²SCAN, whole hole": 531.86, "r²SCAN, half a hole": 531.68, "LAK, whole hole": 531.83}, "mean_energy_eV": {"r²SCAN, whole hole": 538.56, "r²SCAN, half a hole": 538.69, "LAK, whole hole": 538.54}}, {"O": "atom 125", "neighbours_(and_how_many_O_each_metal_has)": "In at 2.09 Å (6 O), In at 2.15 Å (5 O), In at 2.17 Å (5 O), In at 2.22 Å (6 O)", "initial-state_shift_in_r²SCAN_eV": 0.03, "cross-section_in_Mb_at_every_0.5_eV_from_528_eV": {"r²SCAN, whole hole": "0.00 0.00 0.00 0.00 0.01 0.03 0.08 0.21 0.43 0.65 0.77 0.73 0.65 0.65 0.73 0.77 0.70 0.68 0.73 0.82 0.89 0.80 0.68 0.64 0.64 0.62 0.58 0.51 0.43 0.40 0.41 0.40 0.37 0.33 0.28 0.26 0.26 0.28 0.31 0.34 0.35"}, "peaks_in_eV_(and_Mb)": {"r²SCAN, whole hole": "533.1 (0.77), 535.4 (0.77), 538.0 (0.89)", "r²SCAN, half a hole": "533.3 (0.79), 535.6 (0.84), 537.8 (1.06), 539.9 (0.84)", "LAK, whole hole": "533.1 (0.70), 535.2 (0.78), 537.9 (0.84)"}, "edge_eV": {"r²SCAN, whole hole": 531.6, "r²SCAN, half a hole": 531.46, "LAK, whole hole": 531.55}, "mean_energy_eV": {"r²SCAN, whole hole": 538.48, "r²SCAN, half a hole": 538.67, "LAK, whole hole": 538.49}}, {"O": "atom 131", "neighbours_(and_how_many_O_each_metal_has)": "In at 2.07 Å (5 O), In at 2.14 Å (5 O), In at 2.18 Å (5 O), In at 2.33 Å (6 O)", "initial-state_shift_in_r²SCAN_eV": 0.24, "cross-section_in_Mb_at_every_0.5_eV_from_528_eV": {"r²SCAN, whole hole": "0.00 0.00 0.00 0.00 0.00 0.01 0.05 0.16 0.38 0.68 0.96 1.02 0.90 0.75 0.58 0.52 0.57 0.67 0.79 0.90 0.93 0.84 0.69 0.58 0.50 0.43 0.40 0.39 0.37 0.36 0.32 0.29 0.26 0.26 0.27 0.27 0.28 0.32 0.36 0.38 0.42"}, "peaks_in_eV_(and_Mb)": {"r²SCAN, whole hole": "533.3 (1.03), 537.9 (0.94)", "r²SCAN, half a hole": "533.7 (1.01), 538.0 (1.08)", "LAK, whole hole": "533.3 (0.99), 537.8 (0.88)"}, "edge_eV": {"r²SCAN, whole hole": 531.73, "r²SCAN, half a hole": 531.53, "LAK, whole hole": 531.68}, "mean_energy_eV": {"r²SCAN, whole hole": 538.26, "r²SCAN, half a hole": 538.39, "LAK, whole hole": 538.24}}, {"O": "atom 126", "neighbours_(and_how_many_O_each_metal_has)": "In at 2.08 Å (6 O), In at 2.13 Å (6 O), In at 2.27 Å (5 O), In at 2.29 Å (6 O)", "initial-state_shift_in_r²SCAN_eV": 0.21, "cross-section_in_Mb_at_every_0.5_eV_from_528_eV": {"r²SCAN, whole hole": "0.00 0.00 0.00 0.00 0.00 0.02 0.05 0.14 0.33 0.62 0.98 1.25 1.18 0.86 0.55 0.50 0.57 0.53 0.59 0.76 0.90 0.88 0.74 0.65 0.57 0.49 0.46 0.42 0.34 0.26 0.24 0.23 0.22 0.21 0.22 0.24 0.28 0.29 0.29 0.30 0.32"}, "peaks_in_eV_(and_Mb)": {"r²SCAN, whole hole": "533.6 (1.27), 538.2 (0.92)", "r²SCAN, half a hole": "533.8 (1.31), 538.1 (1.12)", "LAK, whole hole": "533.6 (1.23), 536.0 (0.54), 538.2 (0.87)"}, "edge_eV": {"r²SCAN, whole hole": 531.83, "r²SCAN, half a hole": 531.65, "LAK, whole hole": 531.83}, "mean_energy_eV": {"r²SCAN, whole hole": 537.96, "r²SCAN, half a hole": 538.1, "LAK, whole hole": 537.96}}, {"O": "atom 132", "neighbours_(and_how_many_O_each_metal_has)": "In at 2.11 Å (6 O), In at 2.11 Å (6 O), In at 2.16 Å (6 O), In at 2.35 Å (6 O)", "initial-state_shift_in_r²SCAN_eV": 0.03, "cross-section_in_Mb_at_every_0.5_eV_from_528_eV": {"r²SCAN, whole hole": "0.00 0.00 0.00 0.00 0.01 0.03 0.07 0.15 0.30 0.56 0.87 1.07 1.02 0.87 0.66 0.48 0.48 0.60 0.72 0.83 0.91 0.93 0.88 0.80 0.77 0.72 0.54 0.35 0.29 0.28 0.28 0.28 0.26 0.21 0.19 0.19 0.19 0.18 0.19 0.20 0.22"}, "peaks_in_eV_(and_Mb)": {"r²SCAN, whole hole": "533.6 (1.08), 538.4 (0.93)", "r²SCAN, half a hole": "533.9 (1.19), 538.5 (1.11), 540.0 (1.13)", "LAK, whole hole": "533.6 (1.04), 538.4 (0.90)"}, "edge_eV": {"r²SCAN, whole hole": 531.87, "r²SCAN, half a hole": 531.73, "LAK, whole hole": 531.88}, "mean_energy_eV": {"r²SCAN, whole hole": 537.92, "r²SCAN, half a hole": 538.17, "LAK, whole hole": 537.92}}], "mean_spectrum_of_those_atoms": {"cross-section_in_Mb_at_every_0.5_eV_from_528_eV": {"r²SCAN, whole hole": "0.00 0.00 0.00 0.00 0.01 0.04 0.09 0.21 0.41 0.67 0.94 1.07 0.96 0.73 0.58 0.56 0.57 0.59 0.66 0.76 0.81 0.78 0.70 0.64 0.60 0.56 0.50 0.43 0.37 0.34 0.32 0.31 0.29 0.27 0.27 0.28 0.29 0.31 0.33 0.35 0.36", "r²SCAN, half a hole": "0.00 0.00 0.00 0.01 0.03 0.07 0.14 0.26 0.42 0.63 0.90 1.12 1.09 0.83 0.67 0.67 0.66 0.67 0.76 0.88 0.95 0.94 0.88 0.83 0.81 0.75 0.64 0.54 0.47 0.43 0.40 0.37 0.34 0.33 0.33 0.33 0.34 0.35 0.37 0.38 0.39", "LAK, whole hole": "0.00 0.00 0.00 0.00 0.01 0.04 0.10 0.22 0.41 0.66 0.91 1.04 0.95 0.74 0.60 0.56 0.55 0.56 0.62 0.72 0.77 0.74 0.67 0.61 0.57 0.54 0.48 0.42 0.37 0.34 0.32 0.31 0.29 0.27 0.27 0.28 0.29 0.31 0.33 0.34 0.35"}, "peaks_in_eV_(and_Mb)": {"r²SCAN, whole hole": "533.5 (1.07), 538.0 (0.81)", "r²SCAN, half a hole": "533.7 (1.15), 538.1 (0.95)", "LAK, whole hole": "533.5 (1.04), 538.0 (0.77)"}, "edge_eV": {"r²SCAN, whole hole": 531.62, "r²SCAN, half a hole": 531.48, "LAK, whole hole": 531.59}, "mean_energy_eV": {"r²SCAN, whole hole": 538.23, "r²SCAN, half a hole": 538.38, "LAK, whole hole": 538.22}}, "run_times": ["r²SCAN ground state, with core levels and field gradients, in VASP (180 atoms): 721 s on 16 vCPUs (AMD EPYC).", "r²SCAN single point with a core hole, and its absorption at that density, in VASP, 8 runs (180 atoms): 1,610 to 4,557 s each on 16 vCPUs (AMD EPYC, Intel Xeon).", "r²SCAN single point with half a core hole, and its absorption at that density, in VASP, 8 runs (180 atoms): 1,460 to 2,511 s each on 16 vCPUs (AMD EPYC, Intel Xeon).", "LAK single point with a core hole, and its absorption at that density, in VASP, 8 runs (180 atoms): 1,492 to 3,712 s each on 16 vCPUs (AMD EPYC, Intel Xeon).", "LAK ground state, with core levels and field gradients, in VASP (180 atoms): 908 s on 16 vCPUs (AMD EPYC)."]}